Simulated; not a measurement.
{"title": "On α-AlF₃(01-12) with one added AlF₃ unit, CCl₄ hands one Cl to one Al atom, and leaves with one of the surface's halogen atoms", "sort": "barrier of a ligand exchange", "process": "A model of a step in thermal atomic layer etching. Materials and reagents are varied systematically, so this pair needn't be a known or workable etch.", "equation": "F* + CCl₄ → Cl* + CFCl₃", "notation": "A star marks what is bound to the surface. Each gas is the one written molecule, though some would condense or form dimers, as those of Al and Ga do strongly.", "surface": "α-AlF₃(01-12) with one added AlF₃ unit. The reacting atom is the added Al. It starts with 5 F as neighbours, of which 1 F is terminal. Only paths that hand the ligand to that atom were searched.", "series": [{"series": "On fluorides and fluorinated surfaces, CCl₄ hands one Cl to a metal atom, and leaves with one of the surface's halogen atoms", "what_changes": "the surface", "here": "α-AlF₃(01-12) with one added AlF₃ unit"}, {"series": "On surfaces of AlF₃, CCl₄ hands one Cl to a metal atom, and leaves with one of the surface's halogen atoms", "what_changes": "the face or the site", "here": "α-AlF₃(01-12) with one added AlF₃ unit"}, {"series": "On α-AlF₃(01-12) with one added AlF₃ unit, a reagent hands one Cl to one Al atom, and leaves with one of the surface's halogen atoms", "what_changes": "the reagent", "here": "CCl₄"}, {"series": "On α-AlF₃(01-12) with one added AlF₃ unit, MCl₄ hands one Cl to one Al atom, and leaves with one of the surface's halogen atoms", "what_changes": "the central atom M", "here": "C"}], "method": {"slab": "The slab was cut from the crystal, at r²SCAN+rVV10's lattice, as a stoichiometric and nonpolar one whose ending the learned potential PET-MAD chose. Both its sides were relaxed in r²SCAN+rVV10 before its lowest atoms were held. One formula unit was then put on top, in the lowest place that the potential found, as a model of a rough surface. For this record DFT relaxed all but the 56 held atoms of the slab's 196 (Al₄₉F₁₄₇), in a periodic cell of 13.87 by 13.87 Å at 88° (1.92 nm²) that is 27.5 Å high.", "dft": "Plane-wave PAW DFT, with a cutoff of 570 eV (around which the plane waves fade out), the Γ point alone, Gaussian smearing of 0.02 eV and a dipole correction. Each gas is one molecule in a box, at the same cutoff. Structures were converged on r²SCAN+rVV10's own forces, to 0.03 eV/Å unless a doubt says otherwise, by our optimiser, in which a learned potential only chooses the next point. Each energy is then a single point with a search for lower electronic states, magnetic ones included. The values in HSE06-D3(BJ), rev-vdW-DF2, RPBE and ωB97M-V are such single points on r²SCAN+rVV10's structures, and not those methods' own minima or saddles. RPBE has no dispersion term, so can put a state that dispersion binds, as it does a large adsorbed molecule, far too high.", "search": "Paths were searched with the potential PET-MAD (PET-MAD-S 1.6, learned from r²SCAN without spin), with D3(BJ) added. From 60 choices of reacting atoms it relaxed 292 poses with the bonds half made, tried to climb from 38 of them to saddles, and drove the bonds from 20 other starts, and found 29 paths, repeats included. The choices were of these sorts: C goes to a terminal F of the same Al atom; C goes to a bridging F of the same Al atom; C goes to a bridging F that isn't bonded to that Al atom. 7 of the lowest paths were then tried in DFT. The record gives one that runs downhill from the gas if there is one, and otherwise the lowest, preferring those without side reactions. Each saddle has a negative curvature in DFT, and was followed down on both sides. A lower path, or another reaction altogether, may exist. Any barrier between the gas and the path's start wasn't searched for in DFT. Where a path's products lie above its saddle, it was ranked mostly by their energy in the potential. The potential also searched for deeper bound states, from about 30 starts in which the ligand had already passed. By the potential, none was deep enough for its rise to the products to exceed the path's largest.", "zero_point_terms": "They are harmonic, from the vibrations of 11 atoms at and around the reacting bonds, with all the others held.", "warnings": "The optimiser's points go through the program's interface for dynamics, which can warn of a trajectory's energy whenever the search jumps to an unrelated structure. A real change of electronic state at a given structure shows against its single point, and is then listed as a doubt."}, "known_errors": ["This sort missed our check against the temperatures at which chlorosilanes begin to exchange Cl for F on fluoride powders, which tests only an order. Over 14 cases, the path's highest point over the free reagent in r²SCAN+rVV10 put 16 of 22 like pairs (73%) in the measured order, where the mark was 75% and chance gives 50%. No other reagent or sort of surface was tested. Si(CH₃)₄, which doesn't react, lay above SiCl₄ on 5 of the 5 fluorides that have both values, where the mark was 5 of 6. No single step's measured barrier was found.", "A search with twice the effort and another seed led DFT to a highest saddle or a product over 0.1 eV lower in 8 of 28 repeated cases (by up to 1.19 eV), and to another sort of outcome in 3. On bare oxides alone, it found a lower one in 4 of 7. A finer k-mesh changed 14 cases' energies by 0.003 eV on average (0.4% of their mean size), and by at most 0.01.", "Molecules and crystals passed our check of the changes between like cases, against measured or tabulated enthalpies, which include the vibrations that these energies lack. r²SCAN+rVV10's mean errors, with their shares of the enthalpies' mean size, were 0.17 eV (5%) for 19 sublimations of halides, 0.10 eV (9%) for 13 gaseous dimers and adducts, 0.31 eV (33%) for 9 gas reactions that each exchange two to four F for Cl (half of it from InF₃ alone) and 0.33 eV (35%) for 4 reactions that form gaseous acetylacetonates. In the first two groups its values mostly lie above the enthalpies. On r²SCAN+rVV10's structures the four shares were 4, 8, 50 and 52% in HSE06-D3(BJ); 11, 10, 39 and 46% in rev-vdW-DF2; 43, 42, 41 and 53% in RPBE; 4, 5, 35 and 24% in ωB97M-V.", "Energies are electronic ones, extrapolated to no smearing, with no zero-point, thermal or entropy terms and no spin–orbit coupling. They hold for this slab and coverage, and the slab's size wasn't varied for this case."], "doubts": ["Some of these results are doubtful; see the notes after them."], "reacting_bonds": {"site_and_mechanism": "C goes to a terminal F of the same Al atom", "bonds_to_form": ["Cl199–Al193", "C197–F195"], "bonds_to_break": ["C197–Cl199"], "bonds_free_to_break_or_stay": ["F195–Al193"]}, "outcome": "One saddle was found on the path. The path's end lies 0.07 eV above the saddle, so the whole step needs more than its barrier. The step's largest rise is from the path's start to the path's end. The path goes by way of an ion pair: in intermediate 2, CCl₃ is held as a cation, with a Bader charge of +0.9.", "values": [{"quantity": "barrier", "definition": "The energy of the saddle less that of the path's start.", "eV": {"r²SCAN+rVV10": 1.31, "HSE06-D3(BJ)": 1.45, "rev-vdW-DF2": 1.12, "RPBE": 0.74, "ωB97M-V": 1.49}, "agreement": "The slab's 4 methods with dispersion span 0.37 eV, or 28% of r²SCAN+rVV10's value.", "zero_point_term_to_add_eV": {"r²SCAN+rVV10": -0.03}}, {"quantity": "saddle's energy from the gas", "definition": "The energy of the saddle less that of the reactants apart. It's negative where the saddle lies below the gas's level.", "eV": {"r²SCAN+rVV10": 0.58, "HSE06-D3(BJ)": 0.83, "rev-vdW-DF2": 0.58, "RPBE": 1.18, "ωB97M-V": 0.81}, "agreement": "The slab's 4 methods with dispersion agree on the sign, and span 0.25 eV, or 43% of r²SCAN+rVV10's value. RPBE, without dispersion, has the same sign as r²SCAN+rVV10.", "zero_point_term_to_add_eV": {"r²SCAN+rVV10": 0.0}}, {"quantity": "largest rise", "definition": "Each method's own largest rise from one state to a later one, between the reactants and the products, among the states that it calculated. In r²SCAN+rVV10 it's from the path's start to the path's end.", "eV": {"r²SCAN+rVV10": 1.38, "HSE06-D3(BJ)": 1.45, "rev-vdW-DF2": 1.25, "RPBE": 1.23, "ωB97M-V": 1.49}, "agreement": "The slab's 4 methods with dispersion span 0.24 eV, or 17% of r²SCAN+rVV10's value.", "zero_point_term_to_add_eV": {"r²SCAN+rVV10": -0.02}}, {"quantity": "adsorption energy", "definition": "The energy of the path's start less that of the reactants apart. It's negative where the gas binds, before it reacts. Only places near the reacting sites were searched.", "eV": {"r²SCAN+rVV10": -0.73, "HSE06-D3(BJ)": -0.61, "rev-vdW-DF2": -0.54, "RPBE": 0.44, "ωB97M-V": -0.68}, "agreement": "The slab's 4 methods with dispersion agree on the sign, and span 0.19 eV, or 26% of r²SCAN+rVV10's value. RPBE, without dispersion, has the opposite sign to r²SCAN+rVV10.", "zero_point_term_to_add_eV": {"r²SCAN+rVV10": 0.02}}, {"quantity": "reaction energy", "definition": "The energy of the products apart less that of the reactants apart. It's negative where the step releases energy. The surface after was relaxed from this path's end, and may not be in its lowest form.", "eV": {"r²SCAN+rVV10": 0.05, "HSE06-D3(BJ)": 0.04, "rev-vdW-DF2": 0.15, "RPBE": 0.08, "ωB97M-V": 0.07}, "agreement": "The slab's 4 methods with dispersion agree on the sign, and span 0.11 eV. RPBE, without dispersion, has the same sign as r²SCAN+rVV10.", "zero_point_term_to_add_eV": {"r²SCAN+rVV10": 0.01}}, {"quantity": "reaction energy before anything leaves", "definition": "The energy of the path's end less that of the reactants apart.", "eV": {"r²SCAN+rVV10": 0.64, "HSE06-D3(BJ)": 0.76, "rev-vdW-DF2": 0.71, "RPBE": 1.23, "ωB97M-V": 0.65}, "agreement": "The slab's 4 methods with dispersion agree on the sign, and span 0.12 eV, or 19% of r²SCAN+rVV10's value. RPBE, without dispersion, has the same sign as r²SCAN+rVV10.", "zero_point_term_to_add_eV": {"r²SCAN+rVV10": 0.0}}, {"quantity": "desorption energy of what leaves", "definition": "The energy of the products apart less that of the path's end. It includes the surface's relaxation afterwards, and no barrier to it was searched for.", "eV": {"r²SCAN+rVV10": -0.59, "HSE06-D3(BJ)": -0.72, "rev-vdW-DF2": -0.56, "RPBE": -1.15, "ωB97M-V": -0.58}, "agreement": "The slab's 4 methods with dispersion agree on the sign, and span 0.16 eV, or 27% of r²SCAN+rVV10's value. RPBE, without dispersion, has the same sign as r²SCAN+rVV10.", "zero_point_term_to_add_eV": {"r²SCAN+rVV10": 0.01}}], "rate_constants": {"about": "log₁₀ of rates in s⁻¹ over one saddle at one site, by harmonic transition-state theory. Each takes its method's energies, and r²SCAN+rVV10's quantum vibrations of the atoms that the zero-point terms cover, with those under 50 cm⁻¹ raised to that. The spread is that of the methods with dispersion. It isn't the whole error, since tunnelling, other paths, anharmonic motion and the other atoms' entropy are left out. None is given where a barrier is too low for the theory, or from a molecule that the method binds by under 3kT. They haven't been checked against measurements, and aren't rates of growth or etching.", "tables": [{"of": "From the gas over the saddle. It's for a free site and an ideal gas at 1 Torr, and holds while adsorbed molecules mostly desorb again. None is given where they would mostly fill the site.", "rates": [{"celsius": 150, "log10_per_second": {"r²SCAN+rVV10": -5.6, "HSE06-D3(BJ)": -8.6, "rev-vdW-DF2": -5.6, "RPBE": -12.7, "ωB97M-V": -8.4}, "spread_in_decades": 3.0}, {"celsius": 250, "log10_per_second": {"r²SCAN+rVV10": -4.1, "HSE06-D3(BJ)": -6.6, "rev-vdW-DF2": -4.1, "RPBE": -9.9, "ωB97M-V": -6.4}, "spread_in_decades": 2.5}, {"celsius": 350, "log10_per_second": {"r²SCAN+rVV10": -3.0, "HSE06-D3(BJ)": -5.1, "rev-vdW-DF2": -3.0, "RPBE": -7.9, "ωB97M-V": -4.9}, "spread_in_decades": 2.1}]}, {"of": "From the path's start over the saddle. The molecule can desorb instead, so this doesn't rank gases by how readily they react.", "rates": [{"celsius": 150, "log10_per_second": {"r²SCAN+rVV10": -2.2, "HSE06-D3(BJ)": -3.8, "rev-vdW-DF2": 0.1, "RPBE": null, "ωB97M-V": -4.4}, "spread_in_decades": 4.5}, {"celsius": 250, "log10_per_second": {"r²SCAN+rVV10": 0.8, "HSE06-D3(BJ)": -0.6, "rev-vdW-DF2": 2.6, "RPBE": null, "ωB97M-V": -1.0}, "spread_in_decades": 3.6}, {"celsius": 350, "log10_per_second": {"r²SCAN+rVV10": 2.8, "HSE06-D3(BJ)": 1.7, "rev-vdW-DF2": 4.3, "RPBE": null, "ωB97M-V": 1.3}, "spread_in_decades": 3.0}]}]}, "notes": ["Where two minima follow each other on the path, the saddle between them wasn't located. They can differ in conformation or in bonding."], "states": {"about": "All of these are r²SCAN+rVV10's, unless a key names another method. An atom's number is its place in the cell, and a bonded neighbour is any atom within about 1.3 times the sum of the covalent radii, which at a saddle can be a mere contact. Energies count from the surface before the step, with any arriving gas far away. An imaginary wavenumber is from DFT's curvature along a direction that the optimiser's model gave, so its size is a lower limit. A slab's gap and edges are those of the whole thin slab at its k-points, surface states and underside included, so they aren't the material's own. Where a molecule has no bound empty level, its LUMO is a state of its box. The dipole is the whole cell's, and is positive where its positive end is on top.", "in_order": [{"state": "the surface before the step", "is": "a minimum", "lengths_Å": {"F195–Al193": 1.63}, "bonded_neighbours_Å": {"Al193": "F195 1.63, F181 1.83, F196 1.84, F194 1.84, F183 1.85", "F195": "Al193 1.63"}, "bader_charges_e": {"Al193": 2.64, "F195": -0.86}, "gap_eV": {"r²SCAN+rVV10": 6.67, "HSE06-D3(BJ)": 8.11}, "band_edges_from_the_vacuum_eV": {"r²SCAN+rVV10": {"highest_filled": -9.94, "lowest_empty": -3.27}, "HSE06-D3(BJ)": {"highest_filled": -11.13, "lowest_empty": -3.02}}, "dipole_e_Å": 0.18}, {"state": "the arriving gas", "is": "a molecule of CCl₄", "lengths_Å": {"C197–Cl199": 1.77}, "bonded_neighbours_Å": {"C197": "Cl201 1.77, Cl200 1.77, Cl199 1.77, Cl198 1.77", "Cl199": "C197 1.77"}, "bader_charges_e": {"C197": 0.54, "Cl199": -0.13}, "homo_lumo_gap_eV": {"r²SCAN+rVV10": 5.31, "HSE06-D3(BJ)": 6.55}}, {"state": "the path's start", "is": "a minimum", "energy_eV": -0.73, "lengths_Å": {"Cl199–Al193": 6.06, "C197–F195": 4.6, "C197–Cl199": 1.87, "F195–Al193": 1.63}, "bonded_neighbours_Å": {"Al193": "F195 1.63, F181 1.82, F196 1.84, F194 1.85, F183 1.85", "F195": "Al193 1.63", "C197": "Cl198 1.74, Cl200 1.74, Cl201 1.75, Cl199 1.87", "Cl199": "C197 1.87, Al42 2.56"}, "bader_charges_e": {"Al193": 2.64, "F195": -0.86, "C197": 0.53, "Cl199": -0.24, "sum over the atoms from the gas": 0.07}, "gap_eV": {"r²SCAN+rVV10": 4.83, "HSE06-D3(BJ)": 6.08}, "dipole_e_Å": 0.73, "other_bonds_since_the_reactants": "Al42–Cl199 formed"}, {"state": "intermediate 1", "is": "a minimum", "energy_eV": 0.54, "lengths_Å": {"Cl199–Al193": 2.49, "C197–F195": 3.62, "C197–Cl199": 1.92, "F195–Al193": 1.63}, "other_bonds_since_the_reactants": "F183–Al193 parted"}, {"state": "the saddle", "is": "a saddle", "energy_eV": 0.58, "lengths_Å": {"Cl199–Al193": 2.31, "C197–F195": 3.61, "C197–Cl199": 2.22, "F195–Al193": 1.64}, "angles_deg": {"C197–Cl199–Al193": 105, "F195–Al193–Cl199": 94, "Cl199–C197–F195": 54, "Al193–F195–C197": 76}, "imaginary_wavenumber_per_cm": 77, "bonded_neighbours_Å": {"Al193": "F195 1.64, F181 1.79, F194 1.85, F196 1.86, Cl199 2.31", "F195": "Al193 1.64", "C197": "Cl198 1.69, Cl200 1.69, Cl201 1.71, Cl199 2.22", "Cl199": "C197 2.22, Al193 2.31"}, "bader_charges_e": {"Al193": 2.62, "F195": -0.86, "C197": 0.5, "Cl199": -0.48}, "gap_eV": {"r²SCAN+rVV10": 3.5, "HSE06-D3(BJ)": 4.73}, "dipole_e_Å": 1.47, "other_bonds_since_the_reactants": "F183–Al193 parted"}, {"state": "intermediate 2", "is": "a minimum", "energy_eV": 0.19, "lengths_Å": {"Cl199–Al193": 2.11, "C197–F195": 4.04, "C197–Cl199": 4.84, "F195–Al193": 1.66}, "other_bonds_since_the_reactants": "F183–Al193 parted"}, {"state": "the path's end", "is": "a minimum", "energy_eV": 0.64, "lengths_Å": {"Cl199–Al193": 2.09, "C197–F195": 1.53, "C197–Cl199": 3.52, "F195–Al193": 1.97}, "bonded_neighbours_Å": {"Al193": "F181 1.78, F196 1.79, F194 1.82, F195 1.97, Cl199 2.09", "F195": "C197 1.53, Al193 1.97", "C197": "F195 1.53, Cl198 1.72, Cl201 1.73, Cl200 1.73", "Cl199": "Al193 2.09"}, "bader_charges_e": {"Al193": 2.6, "F195": -0.66, "C197": 0.79, "Cl199": -0.81}, "gap_eV": {"r²SCAN+rVV10": 5.22, "HSE06-D3(BJ)": 6.46}, "dipole_e_Å": 1.0, "other_bonds_since_the_reactants": "F183–Al193 parted"}, {"state": "the surface after the step", "is": "a minimum", "lengths_Å": {"Cl199–Al193": 2.06}, "bonded_neighbours_Å": {"Al193": "F181 1.83, F194 1.85, F196 1.85, F183 1.86, Cl199 2.06", "Cl199": "Al193 2.06"}, "bader_charges_e": {"Al193": 2.6, "Cl199": -0.8}, "gap_eV": {"r²SCAN+rVV10": 5.62, "HSE06-D3(BJ)": 6.56}, "band_edges_from_the_vacuum_eV": {"r²SCAN+rVV10": {"highest_filled": -8.82, "lowest_empty": -3.2}, "HSE06-D3(BJ)": {"highest_filled": -9.51, "lowest_empty": -2.95}}, "dipole_e_Å": 0.25}, {"state": "the leaving gas", "is": "a molecule of CCl₃F", "lengths_Å": {"C197–F195": 1.34}, "bonded_neighbours_Å": {"F195": "C197 1.34", "C197": "F195 1.34, Cl201 1.77, Cl198 1.77, Cl200 1.77"}, "bader_charges_e": {"F195": -0.65, "C197": 1.07}, "homo_lumo_gap_eV": {"r²SCAN+rVV10": 5.68, "HSE06-D3(BJ)": 6.89}}]}, "structures": {"about": "Positions in Å of the reacting groups and the atoms that hold them, with the vacuum along +z. The minima and saddles are r²SCAN+rVV10's. The slab is periodic in its plane, so two bonded atoms may be printed a cell apart.", "the path's start": "Al42 3.71 -3.11 14.69; F181 3.50 0.87 16.36; F183 1.04 3.38 16.58; Al193 2.30 2.09 16.97; F194 1.06 0.83 16.40; F195 2.34 2.02 18.60; F196 3.59 3.27 16.41; C197 3.86 -2.32 18.39; Cl198 5.06 -1.06 18.26; Cl199 4.20 -3.66 17.14; Cl200 2.25 -1.72 18.10; Cl201 3.97 -3.12 19.94", "the saddle": "Al42 3.72 -3.09 14.50; F181 3.68 0.70 16.37; F183 -0.07 4.40 16.30; Al193 2.60 1.91 17.13; F194 1.25 0.86 16.43; F195 1.69 3.09 17.82; F196 3.90 3.09 16.50; C197 0.84 0.12 19.70; Cl198 -0.12 1.50 19.50; Cl199 2.89 0.76 19.11; Cl200 0.53 -1.16 18.63; Cl201 1.16 -0.32 21.32", "the path's end": "Al42 3.71 -3.11 14.49; F181 3.75 0.59 16.40; F183 0.30 4.52 16.30; Al193 2.66 1.64 17.33; F194 1.31 0.75 16.50; F195 1.19 2.77 18.01; F196 3.53 3.04 16.62; C197 0.14 2.58 19.10; Cl198 -1.22 3.50 18.57; Cl199 3.32 1.08 19.23; Cl200 -0.19 0.89 19.17; Cl201 0.87 3.22 20.52"}, "notes_on_the_results": {"doubts": ["Intermediate 1 lies 1.27 eV above the path's start. No path up to it was converged, so a higher saddle may lie there.", "What leaves is still bonded at the path's end (Al193–F195), yet its leaving costs little or nothing. The surface's rearrangement afterwards probably hides that cost, so the desorption energy and the largest rise may be far too low.", "In the path's start, from which the barrier counts, the gas is bonded to Al42 and not to the reacting site. It binds there by 0.73 eV in r²SCAN+rVV10, so much of that value may be its release, and not the reaction's own barrier."]}, "run_times": ["search for a molecule's low forms with the learned potential OrbMol-v2, 2 runs (5 atoms): 11 to 14 s each on 8 vCPUs (AMD EPYC, Intel Xeon).", "search for the step's paths with the learned potential PET-MAD and D3(BJ) (201 atoms): 16,315 s on 16 vCPUs (AMD EPYC).", "r²SCAN+rVV10 relaxation, with the learned potential PET-MAD choosing the steps, 9 runs (196 to 201 atoms): 95 to 289 s each on 16 vCPUs (AMD EPYC, Intel Xeon).", "r²SCAN+rVV10 single point, with a search for lower electronic states, 14 runs (196 to 201 atoms): 96 to 237 s each on 16 vCPUs (AMD EPYC, Intel Xeon).", "r²SCAN+rVV10 relaxation of a molecule in the DFT code, with the learned potential PET-MAD choosing the steps, 3 runs (5 atoms): 18 to 114 s each on 8 vCPUs (AMD EPYC, Intel Xeon).", "r²SCAN+rVV10 single point of a molecule in the DFT code, with a search for lower electronic states, 5 runs (5 atoms): 24 to 82 s each on 8 vCPUs (AMD EPYC, Intel Xeon).", "r²SCAN+rVV10 search for saddles and their ends in the DFT code, with the learned potential PET-MAD choosing the steps (201 atoms): 3,663 s on 16 vCPUs (AMD EPYC).", "rev-vdW-DF2 single point of a molecule in the DFT code, with a search for lower electronic states, 4 runs (5 atoms): 21 to 74 s each on 8 vCPUs (AMD EPYC, Intel Xeon).", "RPBE single point of a molecule in the DFT code, with a search for lower electronic states, 4 runs (5 atoms): 8 to 59 s each on 8 vCPUs (AMD EPYC, Intel Xeon).", "HSE06-D3(BJ) single point of a molecule in the DFT code, with a search for lower electronic states, 4 runs (5 atoms): 18 to 69 s each on 8 vCPUs (AMD EPYC, Intel Xeon).", "ωB97M-V single point of a molecule in the DFT code, with a search for lower electronic states, 4 runs (5 atoms): 34 to 234 s each on 8 vCPUs (AMD EPYC, Intel Xeon).", "rev-vdW-DF2 single point, with a search for lower electronic states, 3 runs (196 atoms): 75 to 115 s each on 16 vCPUs (AMD EPYC).", "RPBE single point, with a search for lower electronic states, 3 runs (196 atoms): 58 to 93 s each on 16 vCPUs (AMD EPYC, Intel Xeon).", "HSE06-D3(BJ) single point, with a search for lower electronic states, 3 runs (196 atoms): 17 to 22 s each on one H200.", "ωB97M-V single point, with a search for lower electronic states, 3 runs (196 atoms): 41 to 52 s each on one H200.", "rev-vdW-DF2 single points on 4 structures in the DFT code, with a search for lower electronic states (201 atoms): 837 s on 16 vCPUs (Intel Xeon).", "RPBE single points on 4 structures in the DFT code, with a search for lower electronic states (201 atoms): 227 s on 16 vCPUs (AMD EPYC).", "HSE06-D3(BJ) single points on 4 structures in the DFT code, with a search for lower electronic states (201 atoms): 86 s on one H100.", "ωB97M-V single points on 4 structures in the DFT code, with a search for lower electronic states (201 atoms): 185 s on one H100.", "r²SCAN+rVV10 force constants by finite differences in the DFT code, 5 runs (196 to 201 atoms): 873 to 2,298 s each on 16 vCPUs (AMD EPYC, Intel Xeon).", "r²SCAN+rVV10 force constants by finite differences in the DFT code, 2 runs (5 atoms): 84 to 182 s each on 8 vCPUs (AMD EPYC, Intel Xeon).", "search for bound states with the learned potential PET-MAD and D3(BJ) (201 atoms): 543 s on 16 vCPUs (Intel Xeon).", "search for low forms with the learned potential PET-MAD and D3(BJ) (196 atoms): 1,807 s on 16 vCPUs (Intel Xeon).", "r²SCAN+rVV10 relaxation of a molecule in the DFT code, with the learned potential OrbMol-v2 choosing the steps, 2 runs (5 atoms): 18 to 26 s each on 16 vCPUs (AMD EPYC)."]}